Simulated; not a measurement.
{"formula": "Rb2Y2PuS6", "space_group": "C2/m", "property": "relaxed structure and formation energy", "method": {"name": "r²SCAN+rVV10", "program": "dft", "known_error": "On compounds of Pa to Cm in our tests, with or without rVV10, it missed over 50 measured formation enthalpies by 0.07 to 0.08 eV per atom and 147 volumes by 2.2% on average."}, "notes": ["A learned potential took the relaxation's first steps, and DFT finished it. No distortion of lower symmetry was looked for, except any that an order of spins or orbitals brings, so the crystal may be unstable against one.", "The values with spin–orbit coupling rest on a further run, with no atom moved and the spins started along c. All the others leave it out. With Pa to Cm we haven't tested the coupling's effect on the formation energy against measurement, and it can differ much between functionals and between programs.", "The hull is built from a list of measured and predicted phases of these elements, in the same method. Most of those were relaxed by a learned potential and then loosely by DFT, which in a few left the potential's cell as it was.", "In our tests the cohesive energies of 22 transition metals missed by 0.4 eV per atom on average, and a compound carries its elements' errors in proportion.", "In our tests the cohesive energies of Th to Cm missed by up to 1 eV per atom.", "The density takes Pu's mass number as 244.", "A label such as S1 counts that element's sites, in the structure's order.", "The formation energy is relative to bcc Rb, hcp Y (ferromagnetic in r²SCAN+rVV10, unlike the real metal; the moments lower that metal by about 40 meV per Y atom), distorted δ-Pu (not its usual form, antiferromagnetic in r²SCAN+rVV10, unlike the real metal) and orthorhombic S₈.", "Our list of phases has no other structure of this formula, so none was compared.", "A partly filled 5f shell has several states in r²SCAN, and a calculation can end in one that is up to 0.1 eV per atom above the lowest, with another gap and another ranking of the magnetic orders.", "The moments on plutonium are the spins alone, without the orbital moment, which opposes the spin and is usually as large or larger. The real moments on plutonium, and their order, may be quite different, or they may vanish.", "Plutonium has no stable isotope, so this crystal is radioactive.", "r²SCAN+rVV10 can choose the wrong magnetic order, or give one to a crystal that really has none."], "caution": "Some of these results are doubtful; see the notes after them.", "structure": {"cell": {"a": 6.92, "b": 12.022, "c": 8.089, "beta": 106.95}, "sites": [["Rb", "4g", 0, 0.1687, 0], ["Y", "4h", 0, 0.3337, 0.5], ["Pu", "2c", 0, 0, 0.5], ["S", "4i", 0.2626, 0, 0.3113], ["S", "8j", 0.2267, 0.165, 0.6885]], "relaxed_in": "r²SCAN+rVV10", "before_relaxation": {"source": "a calculated one from the Alexandria database", "space_group": "C2/m", "cell": {"a": 6.978, "b": 12.061, "c": 8.215, "beta": 106.75}, "sites": [["Rb", "4g", 0, 0.1688, 0], ["Y", "4h", 0, 0.3336, 0.5], ["Pu", "2c", 0, 0, 0.5], ["S", "4i", 0.2617, 0, 0.3143], ["S", "8j", 0.2256, 0.1641, 0.686]]}}, "values": {"formation_energy_eV_per_atom": -2.068, "energy_above_hull_meV_per_atom": 22, "cohesive_energy_eV_per_atom": 5.02, "band_gap_eV": 0.91, "gap_is_direct": false, "least_direct_gap_eV": 0.95, "density_g_per_cm3": 4.05, "volume_Å3_per_atom": 29.26, "magnetic_order": "antiferromagnetic", "kind_of_order_is_decided_in_this_method": true, "net_moment_μB_per_formula_unit": 0.0, "formation_energy_with_spin_orbit_eV_per_atom": -2.078, "band_gap_with_spin_orbit_eV": 0.83, "dimensions_of_bonding": 3, "is_polar": false, "nearest_neighbours_Å": {"Pu–S": 2.69, "Y–S": 2.74, "Rb–S": 3.33}, "neighbours": {"Rb": "6 S (4 at 3.33 and 2 at 3.34 Å)", "Y": "6 S (2 at 2.74 and 4 at 2.75 Å) [YS₆ octahedron, angles 84 to 95°]", "Pu": "6 S (2 at 2.69 and 4 at 2.71 Å) [PuS₆ octahedron, angles 86 to 94°]", "S1": "1 Pu at 2.69 Å, 2 Y at 2.75 Å and 2 Rb at 3.33 Å", "S2": "1 Pu at 2.71 Å, 2 Y at 2.74 and 2.75 Å and 2 Rb at 3.33 and 3.34 Å"}, "shortest_distances_of_other_pairs_Å": {"Rb–Rb": 3.97, "Y–Pu": 4.0, "Y–Y": 4.0}, "lowest_mixture_of_other_formulas": [{"formula": "RbYS2", "space_group": "R-3m", "share_of_atoms": 0.671, "formation_energy_eV_per_atom": -2.182, "structure_is_from": "the Materials Project"}, {"formula": "Pu3S5", "space_group": "Pnma", "share_of_atoms": 0.168, "formation_energy_eV_per_atom": -2.043, "structure_is_by_analogy": true}, {"formula": "RbPu2S6", "space_group": "Immm", "share_of_atoms": 0.126, "formation_energy_eV_per_atom": -1.566, "structure_is_by_analogy": true}, {"formula": "Y2S3", "space_group": "Pnma", "share_of_atoms": 0.035, "formation_energy_eV_per_atom": -2.427, "structure_is_from": "the Materials Project"}], "energy_above_that_mixture_meV_per_atom": 22}, "notes_on_the_results": {"notes": ["Through its 6 S, Y shares edges with 3 Y and 3 Pu. Through its 6 S, Pu shares edges with 6 Y. That count leaves out Rb.", "The Y₂S₃ in the mixture lies 10 meV per atom below a measured form, which is in space group P2_1/m (COD 4030479).", "The relaxed crystal is itself among the listed phases, one from Alexandria.", "In its magnetic order, a distortion strains the crystal by up to 0.4% and shifts atoms by up to 0.01 Å, which is averaged out in the structure that is given.", "Its gap is called direct or indirect in the zone of the magnetic cell, which is twice as large as the crystal's primitive cell and folds its bands. r²SCAN puts the filled 5f levels of plutonium too high and the empty ones too low, so the real gap may be much wider than r²SCAN's."]}, "run_times": {"relaxation_and_ground_state": ["The learned potential PET-OMat, first guess at the structure, which DFT may not use (11 atoms): 16 s on 4 vCPUs (Intel Xeon).", "r²SCAN+rVV10 single point (11 atoms, 30 k-points, spin-polarised): 78 s on 4 vCPUs (Intel Xeon).", "r²SCAN+rVV10 single point, 13 runs (spin-polarised): from 18 s (11 atoms, 80 k-points, light settings) to 4.4 min (22 atoms, 72 k-points) on 16 vCPUs (Intel Xeon), summing to 15 min.", "r²SCAN+rVV10 relaxation, 2 runs (spin-polarised): 2.8 min (11 atoms, 63 k-points, 6 steps) and 11 min (22 atoms, 45 k-points, 4 steps) on 16 vCPUs (Intel Xeon).", "r²SCAN+rVV10 single point with band energies, 3 runs (22 atoms, spin-polarised): from 3.4 min (24 k-points, bands at 13 k-points) to 6.8 min (72 k-points, bands at 101 k-points) on 16 vCPUs (Intel Xeon), summing to 14 min.", "r²SCAN+rVV10+SOC single point with band energies (22 atoms, 24 k-points, bands at 13 k-points): 23 min on 16 vCPUs (Intel Xeon).", "Together these used 18 vCPU-hours."]}}